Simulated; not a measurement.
{"formula": "Sr4MgZn3", "space_group": "Pmm2", "property": "electric field gradients and quadrupole couplings", "method": {"name": "r²SCAN", "program": "dft", "known_error": "In our tests on 74 crystals, 83 quadrupole couplings of various elements lay typically 10% from the measured ones, and within 25% four times in five, though small ones can be far off."}, "notes": ["The gradients are for atoms at rest. Vzz is the tensor's principal value of largest size. A coupling is the size of eQVzz/h, for the isotope's tabulated quadrupole moment Q (Stone, IAEA, INDC(NDS)-0833, 2021). A site's number counts its element's sites in the structure's order."], "caution": "Some of these results are doubtful; see the notes after them.", "structure": {"cell": {"a": 4.717, "b": 4.718, "c": 11.994}, "sites": [["Sr", "1a", 0, 0, 0], ["Sr", "1b", 0, 0.5, 0.4749], ["Sr", "1c", 0.5, 0, 0.2729], ["Sr", "1d", 0.5, 0.5, 0.7852], ["Mg", "1a", 0, 0, 0.6884], ["Zn", "1b", 0, 0.5, 0.1854], ["Zn", "1c", 0.5, 0, 0.5646], ["Zn", "1d", 0.5, 0.5, 0.085]], "relaxed_in": "r²SCAN", "starting_structure": "a calculated one from the Alexandria database"}, "values": {"sites": {"Sr1": {"Vzz_1e21_V_per_m2": 2.24, "asymmetry": 0.81, "isotope": "87Sr", "quadrupole_coupling_size_MHz": 16.5, "highest_NQR_line_MHz": 2.6}, "Sr2": {"Vzz_1e21_V_per_m2": -1.61, "asymmetry": 0.99, "isotope": "87Sr", "quadrupole_coupling_size_MHz": 11.9, "highest_NQR_line_MHz": 1.82}, "Sr3": {"Vzz_1e21_V_per_m2": 1.64, "asymmetry": 0.86, "isotope": "87Sr", "quadrupole_coupling_size_MHz": 12.1, "highest_NQR_line_MHz": 1.89}, "Sr4": {"Vzz_1e21_V_per_m2": 1.37, "asymmetry": 0.78, "isotope": "87Sr", "quadrupole_coupling_size_MHz": 10.1, "highest_NQR_line_MHz": 1.6}, "Mg": {"Vzz_1e21_V_per_m2": 0.98, "asymmetry": 0.72, "isotope": "25Mg", "quadrupole_coupling_size_MHz": 4.73, "highest_NQR_line_MHz": 1.31}, "Zn1": {"Vzz_1e21_V_per_m2": -5.14, "asymmetry": 0.31, "Vzz_axis": "along a", "isotope": "67Zn", "quadrupole_coupling_size_MHz": 15.2, "highest_NQR_line_MHz": 4.46}, "Zn2": {"Vzz_1e21_V_per_m2": 2.58, "asymmetry": 0.7, "Vzz_axis": "along b", "isotope": "67Zn", "quadrupole_coupling_size_MHz": 7.6, "highest_NQR_line_MHz": 2.11}, "Zn3": {"Vzz_1e21_V_per_m2": -5.14, "asymmetry": 0.39, "Vzz_axis": "along a", "isotope": "67Zn", "quadrupole_coupling_size_MHz": 15.2, "highest_NQR_line_MHz": 4.42}}}, "ground_state": {"method": "r²SCAN", "program": "dft", "energy_above_hull_meV_per_atom": 37, "magnetic_order": "none"}, "notes_on_the_results": {"notes": ["At Sr1, Sr2, Sr3, Sr4 and Mg, a coarser mesh of k-points may change the gradient by up to a quarter, or by 0.04 × 10²¹ V/m² where it is small.", "Where the asymmetry is near 1, Vzz's sign and axis say little.", "The remaining notes are on the crystal's structure and ground state.", "No moments are counted, by the atomic spheres and the net moment, but the run that gives the ground state's energy is spin-polarised, which the real crystal may not be. Its spin density's absolute value adds up to 0.09 μB per atom. Other results here may be for a state without spin."]}, "run_times": {"this_property": ["r²SCAN single point with electric field gradients, 2 runs (8 atoms): 19 s (720 k-points) and 33 s (1,440 k-points) on 16 vCPUs (AMD EPYC)."]}}